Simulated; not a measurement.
{"formula": "W3MoTe4Se4", "space_group": "P3m1", "property": "band gap under pressure", "method": {"name": "r²SCAN+rVV10, from cells of slightly less and more volume with the shape and atoms relaxed, at 0 K", "program": "dft", "known_error": "In our tests of r²SCAN on nine mostly stiff crystals without moments, the gap's dE/d ln V was on average 1.0 eV from the measured one and its dE/dP 7 meV per GPa, though a soft crystal's error per GPa can be many times that."}, "notes": ["Its molecules, chains or layers are only weakly bound to one another, so the modulus, and any slope per GPa, is rough.", "The slopes leave out spin–orbit coupling, which can change them.", "The remaining notes are on the crystal's structure and ground state.", "Without spin–orbit coupling, a narrow gap in r²SCAN+rVV10 of a compound of Sb, Te, Hg or Tl can be too wide as well as too narrow.", "With spin–orbit coupling a gap in r²SCAN+rVV10 is usually too narrow, so it needn't be nearer the real one than the gap without."], "values": {"gap_slope_with_pressure_meV_per_GPa": 45.8, "gap_slope_with_log_volume_eV": -1.69, "least_direct_gap_slope_with_log_volume_eV": -1.69, "hydrostatic_bulk_modulus_GPa": 36.9}, "structure": {"cell": {"a": 3.412, "c": 27.417}, "sites": [["W", "1a", 0, 0, 0], ["W", "1a", 0, 0, 0.4862], ["W", "1b", "1/3", "2/3", 0.2363], ["Mo", "1b", "1/3", "2/3", 0.75], ["Te", "1a", 0, 0, 0.6828], ["Te", "1a", 0, 0, 0.8173], ["Te", "1b", "1/3", "2/3", 0.4187], ["Te", "1b", "1/3", "2/3", 0.5537], ["Se", "1a", 0, 0, 0.1769], ["Se", "1a", 0, 0, 0.2956], ["Se", "1b", "1/3", "2/3", 0.0593], ["Se", "1b", "1/3", "2/3", 0.9406]], "relaxed_in": "r²SCAN+rVV10", "starting_structure": "a calculated one from the Alexandria database"}, "ground_state": {"method": "r²SCAN+rVV10", "program": "dft", "energy_above_hull_meV_per_atom": 42, "band_gap_eV": 0.63, "band_gap_with_spin_orbit_eV": 0.4, "magnetic_order": "none"}, "notes_on_the_results": {"notes": ["With 2% less and more volume (steps of 0.02 in ln V), and the shape and atoms relaxed, the pressure changes by +0.83 and −0.65 GPa, which is a bulk modulus of 36.9 GPa. Each 1% of volume changes a by 0.14% and c by 0.71%.", "The r²SCAN+rVV10 gap changes by +33 meV when squeezed and by −34 meV when stretched, so dE/d ln V is −1.69 eV and dE/dP is 45.8 meV per GPa.", "The gap stays direct, so the least direct gap has nearly the same slope."]}, "run_times": {"this_property": ["r²SCAN+rVV10 relaxation in a fixed cell, 7 runs (12 atoms, 144 k-points): from 8 s (1 step) to 20 s (5 steps) on 16 vCPUs (AMD EPYC), summing to 96 s.", "r²SCAN+rVV10 single point with band energies, 3 runs (12 atoms, 144 k-points, bands at 27 k-points): 11 to 15 s each on 16 vCPUs (AMD EPYC), summing to 38 s.", "Together these used 36 vCPU-minutes."]}}